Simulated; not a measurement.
{"formula": "Au2InAlSe4", "space_group": "I-4", "property": "Mössbauer parameters", "of": {"nucleus": "197Au"}, "method": {"name": "r²SCAN+rVV10", "program": "dft", "known_error": "Those of linear gold(I) were 11 to 38% too small, and those of square-planar gold(III) up to 1.9 mm/s off, most of all where the measured one is near zero."}, "notes": ["Spin–orbit coupling is left out, which can move the gradients at and beside Au and In. In our tests it moved some heavy elements' by next to nothing, and Bi's in Bi₂Se₃ by over half.", "The line was fitted to shifts from −1.47 to +2.45 mm/s, so one outside that range may be further off."], "caution": "The crystal's structure or ground state is in some doubt; see the notes after the results.", "values": {"sites": {"Au1": {"isomer_shift_mm_per_s": null, "quadrupole_splitting_mm_per_s": 0.09, "Vzz_1e21_V_per_m2": 0.86, "asymmetry": 0, "Vzz_axis": "along c"}, "Au2": {"isomer_shift_mm_per_s": null, "quadrupole_splitting_mm_per_s": 0.93, "Vzz_1e21_V_per_m2": 8.76, "asymmetry": 0, "Vzz_axis": "along c"}}}, "structure": {"cell": {"a": 5.951, "c": 11.527}, "sites": [["Au", "2a", 0, 0, 0], ["Au", "2c", 0, 0.5, 0.25], ["In", "2b", 0, 0, 0.5], ["Al", "2d", 0, 0.5, 0.75], ["Se", "8g", 0.2346, 0.2637, 0.868]], "relaxed_in": "r²SCAN+rVV10", "starting_structure": "a calculated one from the Alexandria database"}, "ground_state": {"method": "r²SCAN+rVV10", "program": "dft", "energy_above_hull_meV_per_atom": 121, "magnetic_order": "none"}, "notes_on_the_results": {"notes": ["The parameters are for atoms at rest. Velocities are for the γ ray of 77.3 keV. The splitting has the sign of eQVzz, for the ground level's tabulated quadrupole moment Q of +547 mb (Stone, IAEA, INDC(NDS)-0833, 2021). A site's number counts its element's sites in the structure's order.", "At Au1 the isomer shift comes out as −2.44 mm/s.", "At Au2 the isomer shift comes out as −2.49 mm/s.", "By Löwdin's projections in the DFT code, Au1's d orbitals hold 9.82 electrons, and dxy + dx²−y² − (dxz + dyz)/2 − dz² is +0.01, with z along the axis of Vzz; Au2's d orbitals hold 9.82 electrons, and dxy + dx²−y² − (dxz + dyz)/2 − dz² is −0.01, with z along the axis of Vzz. These counts move charge from anions to cations, so they compare only between sites with like neighbours, and to about 0.03 electron. A positive imbalance makes Vzz more positive, but uneven p orbitals, which aren't counted, often outweigh it.", "The isomer shift is against a source in Pt, from the density at the nucleus by a straight line that is fitted to the measured shifts of 12 sites. It misses those by nearly a fifth of their range, so the shift isn't given as a value.", "The remaining notes are on the crystal's structure and ground state.", "The ground state's bands, in r²SCAN+rVV10, touch or overlap only slightly, and that functional can close a real gap."]}, "run_times": {"this_property": ["r²SCAN+rVV10 single point with electric field gradients (8 atoms, 2,000 k-points): 2.9 min on 4 vCPUs (Intel Xeon).", "r²SCAN+rVV10 single point with electric field gradients on a coarser k-mesh as a check (8 atoms, 972 k-points): 2.1 min on 4 vCPUs (Intel Xeon).", "r²SCAN+rVV10 single point (8 atoms, 432 k-points): 48 s on 4 vCPUs (AMD EPYC).", "Together these used 24 vCPU-minutes."]}}